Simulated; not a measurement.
{"formula": "LaI2Cl", "space_group": "Cmcm", "property": "band gap", "method": {"name": "HSE06, without phonons or spin–orbit coupling, but for the values that name the coupling", "program": "dft", "known_error": "In our tests on 150 semiconductors to which it gave 1 to 4 eV, HSE06 missed the measured gap by 0.3 eV on average, and was up to about 1 eV too narrow in ionic ones."}, "notes": ["HSE06's band edges were sought on its k-mesh, at points where the ground state's bands lie at or near their edges, and where its own levels pointed to a narrower gap. So a place that symmetry doesn't fix is usually taken from those bands, and is only rough.", "The change that spin–orbit coupling makes to the gap is from HSE06 made self-consistent with it.", "In our tests on 16 gaps under 4 eV, HSE06 with the coupling was 0.2 eV narrower than measured on average, and it can be 1 eV narrower in an ionic crystal.", "Coordinates of k are in the reciprocal axes of the conventional cell."], "structure": {"cell": {"a": 4.283, "b": 13.728, "c": 9.89}, "sites": [["La", "4c", 0, 0.2386, 0.25], ["I", "8f", 0, 0.1365, 0.5622], ["Cl", "4c", 0, 0.6066, 0.25]], "relaxed_in": "r²SCAN+rVV10", "starting_structure": "a calculated one from the Alexandria database"}, "values": {"band_gap_eV": 3.57, "gap_type": "indirect", "valence_top_at": "near k = (0.1, 0, 0)", "conduction_bottom_at": "zone-boundary point k = (0, 1, 0)", "least_direct_gap_eV": 3.61, "least_direct_gap_at": "zone-boundary point k = (0, 1, 0)", "band_gap_with_spin_orbit_eV": 3.37, "least_direct_gap_with_spin_orbit_eV": 3.41}, "ground_state": {"method": "r²SCAN+rVV10", "program": "dft", "energy_above_hull_meV_per_atom": 29, "band_gap_eV": 2.91, "band_gap_with_spin_orbit_eV": 2.73, "magnetic_order": "none"}, "run_times": {"this_property": ["HSE06 single point with band energies, 2 runs (8 atoms, bands at 1 k-point): 11 s (12 k-points) and 20 s (48 k-points) on 16 vCPUs (Intel Xeon).", "HSE06+SOC single point with band energies (8 atoms, 12 k-points, bands at 1 k-point): 64 s on 16 vCPUs (Intel Xeon).", "Together these used 25 vCPU-minutes."]}}